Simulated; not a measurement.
{"formula": "CaAlSiO4F", "space_group": "C2/c", "property": "point defect", "of": {"defect": "Cl on O's site", "site": ["O", "8f", 0.196, 0.4345, 0.9075]}, "method": {"name": "DD-RSH-CAM supercell at one k-point, with the atoms held where r²SCAN left them after a search in PBEsol, and corrected for its size", "program": "VASP 6.6.1, with our DFT code for the band gap and the permittivities, and pydefect 0.10.1 for the correction", "known_error": "Seventeen donors' levels were 0.19 eV from measured ones on average, but the six deeper than 0.1 eV were 0.4 off and the worst 1.7."}, "notes": ["Charges from +1 to −1 were calculated, in a supercell of 80 atoms whose images lie 9.8 Å apart. There, at one mean-value k-point, away from Γ, VASP relaxed eleven defect structures with PBEsol, and then, with r²SCAN, the best at each charge that the defect held. A relaxation stops, often at its first step in the second functional, once it is predicted to gain under 4 meV more in the first or 8 meV in the second, and that gain is counted. One that runs out of steps may have up to 50 meV left. The size correction (after Kumagai and Oba) uses a static permittivity of 7.2 to 12.4 by axis. Of two sites it is on the one that is lowest at a charge of +1, by 0.39 eV in PBEsol. Its other charges were started only there, and on another site its levels may differ.", "VASP then ran DD-RSH-CAM on four of the defect's structures and on the perfect cell, with the atoms held. Those are the states that were stable in r²SCAN or might become so, and the hybrid hasn't tested any other charge. The valence-band top is the perfect cell's highest level, moved by r²SCAN's step from its k-point to the true top, and the gap of 9.6 eV is DD-RSH-CAM's by our DFT code. DD-RSH-CAM's share of exact exchange falls from 100% at short range to 36% at long range, which is the inverse of the crystal's electronic permittivity, and is half way between at 0.3 Å.", "Only the nearest neighbours are listed, so longer bonds may be left out.", "In our tests on nine oxides of Zn, Cd or main-group metals, DD-RSH-CAM's gap was always wider than the measured one, by 0.7 eV on average. So this gap may be too wide, and levels may lie nearer one edge or both than is given.", "The remaining notes are on the crystal's structure and ground state.", "The gap in r²SCAN is typically 20 to 30% too narrow, by our tests."], "caution": "Some of these results are doubtful; see the notes after them.", "structure": {"cell": {"a": 6.445, "b": 8.503, "c": 6.923, "beta": 114.81}, "sites": [["Ca", "4e", 0, 0.3356, 0.25], ["Al", "4a", 0, 0, 0], ["Si", "4e", 0, 0.6855, 0.25], ["O", "8f", 0.0981, 0.2054, 0.6113], ["O", "8f", 0.196, 0.4345, 0.9075], ["F", "4e", 0, 0.0676, 0.25]], "relaxed_in": "r²SCAN", "starting_structure": "a measured one from the Crystallography Open Database"}, "values": {"host_band_gap_eV": 9.62, "stable_charges": [1, -1], "transition_levels": [{"charges": "+1/-1", "above_valence_band_eV": 7.37, "below_conduction_band_eV": 2.25}]}, "ground_state": {"method": "r²SCAN", "program": "our DFT code", "energy_above_hull_meV_per_atom": 0, "magnetic_order": "none"}, "notes_on_the_results": {"notes": ["As the Fermi level rises through the gap, the defect's charge goes from +1 to −1. (+1/−1) lies 7.37 eV above the valence-band top and 2.25 eV below the conduction-band bottom. It takes more than one electron at once (negative U), and there the charge 0 lies 0.53 eV higher.", "Counting from the valence-band top, the study from r²SCAN's energies, in HSE06's gap of 7.3 eV, has (+1/0) at 5.29 eV; (0/−1) unsettled at 6.09 eV. That puts (+1/0) 1.98 eV below HSE06's conduction-band bottom. That study's energy at a charge of 0 isn't plain r²SCAN's, whose self-interaction tends to spread a carrier. The trapped electron's energy is taken from its orbital, as calculated in the same structure without that carrier. Not all of that study's levels are settled.", "At a charge of +1, it has 1 Si at 2.19 Å, 1 Al at 2.42 Å, 2 Ca at 2.59 to 2.91 Å and 1 F at 2.66 Å, where O had 1 Si at 1.63 Å, 1 Al at 1.87 Å, 1 Ca at 2.33 Å and 1 F at 2.62 Å, and lies 0.5 Å off the site. At a charge of −1, it has 1 Al at 2.28 Å, 2 Ca at 2.54 to 2.78 Å, 1 F at 2.68 Å and 2 O at 2.75 Å, where O had 1 Si at 1.63 Å, 1 Al at 1.87 Å, 1 Ca at 2.33 Å, 2 O at 2.55 to 2.66 Å and 1 F at 2.62 Å (of which 1 Si is now 2.85 Å away), and lies 0.4 Å off the site, and one Si atom has moved 1.1 Å away from the defect's site.", "With self-interaction taken out, the study in r²SCAN traps an electron 1.98 eV from the conduction-band bottom, at a charge of 0. Methods can differ by half an eV or more on such a carrier, even on one structure."]}, "run_times": {"this_property": ["Our DFT code, r²SCAN DFPT permittivity and Born charges with their ground state (16 atoms, 63 k-points, further k-points of its own for the field's response): 8 s on 16 vCPUs (AMD EPYC).", "Our DFT code, RPA@r²SCAN dielectric matrix at one q-point with its ground state (16 atoms, 3 k-points, 718 empty bands, 150 eV screening cutoff): 11 s on 16 vCPUs (AMD EPYC).", "Our DFT code, DD-RSH-CAM single point (16 atoms, 30 k-points): 30 s on 16 vCPUs (AMD EPYC).", "Our DFT code, r²SCAN single point (16 atoms, 63 k-points): 8 s on 4 vCPUs (AMD EPYC).", "Our DFT code, HSE06 single point (16 atoms, 30 k-points): 19 s on 16 vCPUs (AMD EPYC).", "Our DFT code, r²SCAN single point with band energies (16 atoms, 135 k-points, bands at 4 k-points): 17 s on 4 vCPUs (AMD EPYC).", "Our DFT code, r²SCAN DFPT Γ-point phonons, permittivity and Born charges with their ground state (16 atoms, 63 k-points, further k-points of its own for the field's response): 32 s on 16 vCPUs (AMD EPYC).", "pydefect, finite-size charge corrections, 15 runs: 1 to 3 s each on 4 vCPUs (AMD EPYC), summing to 37 s.", "Its runs, timed or not, include those on the perfect crystal, and the semilocal search for the defect's structures."]}}